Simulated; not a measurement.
{"formula": "SrGd2Al2O7", "space_group": "I4/mmm", "property": "relaxed structure and formation energy", "method": {"name": "r²SCAN", "program": "dft", "known_error": "On oxides and halides in our tests, it missed measured formation enthalpies by 0.07 eV per atom and volumes by 1% on average. Its competing phases and elements may have used one too. Put on one zero, their energies agreed within 0.13 meV per atom in nine of ten, but about one magnetic run in fifty ended in another state."}, "notes": ["The hull is built from a list of measured and predicted phases of these elements, in the same method. Most of those were relaxed by a learned potential and then loosely by DFT, which in a few left the potential's cell as it was.", "A label such as O1 counts that element's sites, in the structure's order.", "Our list of phases has no other structure of this formula, so none was compared.", "Its gap is called direct or indirect in the zone of the magnetic cell, which is twice as large as the crystal's primitive cell and folds its bands.", "The gap in r²SCAN is typically 20 to 30% too narrow, by our tests.", "r²SCAN can choose the wrong magnetic order, or give one to a crystal that really has none."], "caution": "Some of these results are doubtful; see the notes after them.", "structure": {"cell": {"a": 3.707, "c": 19.732}, "sites": [["Sr", "2a", 0, 0, 0], ["Gd", "4e", 0, 0, 0.1815], ["Al", "4e", 0, 0, 0.4053], ["O", "2b", 0, 0, 0.5], ["O", "4e", 0, 0, 0.2964], ["O", "8g", 0, 0.5, 0.104]], "relaxed_in": "r²SCAN", "before_relaxation": {"source": "a calculated one from the Materials Project", "space_group": "I4/mmm", "cell": {"a": 3.744, "c": 19.858}, "sites": [["Sr", "2a", 0, 0, 0], ["Gd", "4e", 0, 0, 0.1817], ["Al", "4e", 0, 0, 0.4049], ["O", "2b", 0, 0, 0.5], ["O", "4e", 0, 0, 0.2962], ["O", "8g", 0, 0.5, 0.1045]]}}, "values": {"formation_energy_eV_per_atom": -3.509, "energy_above_hull_meV_per_atom": 0, "cohesive_energy_eV_per_atom": 6.58, "band_gap_eV": 3.99, "gap_is_direct": true, "least_direct_gap_eV": 3.99, "density_g_per_cm3": 6.96, "volume_Å3_per_atom": 11.3, "magnetic_order": "antiferromagnetic", "kind_of_order_is_decided_in_this_method": true, "net_moment_μB_per_formula_unit": 0.0, "dimensions_of_bonding": 3, "is_polar": false, "nearest_neighbours_Å": {"Al–O": 1.86, "Gd–O": 2.27, "Sr–O": 2.62}, "neighbours": {"Sr": "12 O (4 at 2.62 and 8 at 2.77 Å) [SrO₁₂ cuboctahedron]", "Gd": "9 O (1 at 2.27, 4 at 2.40 and 4 at 2.66 Å)", "Al": "6 O (4 at 1.86, 1 at 1.87 and 1 at 2.15 Å) [AlO₆ octahedron, uneven bonds, angles 84 to 96°]", "O1": "2 Al at 1.87 Å (180° apart) and 4 Sr at 2.62 Å", "O2": "1 Al at 2.15 Å and 5 Gd (1 at 2.27 and 4 at 2.66 Å)", "O3": "2 Al at 1.86 Å (169° apart), 2 Gd at 2.40 Å and 2 Sr at 2.77 Å"}, "shortest_distances_of_other_pairs_Å": {"Gd–Al": 3.13, "Sr–Al": 3.22, "Sr–Gd": 3.58, "Sr–Sr": 3.71, "Gd–Gd": 3.71, "Al–Al": 3.71}, "lowest_mixture_of_other_formulas": [{"formula": "Sr3Al4O9", "space_group": "P-1", "share_of_atoms": 0.444, "formation_energy_eV_per_atom": -3.296, "structure_is_by_analogy": true}, {"formula": "Gd2O3", "space_group": "Ia-3", "share_of_atoms": 0.278, "formation_energy_eV_per_atom": -3.722, "structure_is_from": "the Materials Project"}, {"formula": "GdAlO3", "space_group": "Pnma", "share_of_atoms": 0.278, "formation_energy_eV_per_atom": -3.579, "structure_is_from": "the Materials Project"}], "energy_above_that_mixture_meV_per_atom": -16}, "notes_on_the_results": {"notes": ["A learned potential took the relaxation's first steps, and DFT finished it. Its relaxation looked for no distortion of lower symmetry, except any that an order of spins or orbitals brings. A separate calculation of its harmonic phonons, in the same method, gave an imaginary mode. That may mean that the crystal would distort at 0 K, but in a metal or a magnet it can also be only an error of that calculation. These values are for the structure as given.", "Through its 12 O, Sr shares faces with 4 Sr, 2 Gd and 8 Al, and corners with 4 Sr and 8 Gd. Through its 9 O, Gd shares faces with 1 Sr, 4 Gd and 4 Al, edges with 4 Gd, and corners with 4 Sr, 4 Gd and 1 Al. Through its 6 O, Al shares faces with 4 Sr and 4 Gd, and corners with 1 Gd and 5 Al (Al–O–Al 169 to 180°).", "The formation energy is relative to fcc Sr (ferromagnetic in r²SCAN, unlike the real metal; the moments lower that metal by about 8 meV per Sr atom), ferromagnetic hcp Gd, fcc Al and O₂ molecules.", "The relaxed crystal is itself among the listed phases, one from the Materials Project, and the Materials Project or the COD lists a sample in its space group."]}, "run_times": {"relaxation_and_ground_state": ["r²SCAN single point, 10 runs (spin-polarised): from 7 s (12 atoms, 72 k-points, light settings) to 14 s (12 atoms, 288 k-points) on 4 vCPUs (AMD EPYC), summing to 1.8 min.", "r²SCAN single point (24 atoms, 144 k-points, spin-polarised): 13 s on 16 vCPUs (AMD EPYC).", "r²SCAN relaxation (12 atoms, 72 k-points, spin-polarised, 6 steps): 13 s on 4 vCPUs (AMD EPYC).", "r²SCAN single point with band energies, 2 runs (24 atoms, 144 k-points, spin-polarised): 11 s (bands at 8 k-points) and 23 s (bands at 62 k-points) on 16 vCPUs (AMD EPYC).", "Together these used 21 vCPU-minutes."]}}